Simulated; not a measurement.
{"what": "Modifying a surface, as before an etch: added H, on Si(110), with one H on each top Si atom", "coverage": "8 H atoms in the cell, which is 6.4 per nm², or 4/3 for each (1×1) cell of the unreconstructed face", "series": "The coverage changes, through 2, 4, 6, 8 and 12 in the cell.", "method": "Plane-wave PAW DFT in our DFT code, with a smooth cutoff centred on 570 eV, a Γ-centred 3×3 mesh, a dipole correction, and Gaussian smearing of 0.02 eV, extrapolated to zero. Slabs and gases were relaxed in r²SCAN+rVV10. RPBE, rev-vdW-DF2 and HSE06 are single points on the r²SCAN+rVV10 structures and lattice, and of those only rev-vdW-DF2 has dispersion. The cell keeps the untreated lattice, so a modified layer can be strained. Energies have no zero-point, thermal or spin–orbit terms, and none is a barrier. Each slab's energy had a search for lower electronic states, spin-polarised ones included (a lighter one in HSE06). Each gas is the lowest of a few shapes, in each functional's own lowest spin, which needn't be the measured ground state.", "starting_surface": "H₂₄Si₆₀, over 125.4 Å². The slab was cut from the bulk crystal, with 5 atomic layers and an H-capped back. The lowest layer and its H are held.", "search": "Basin hopping with short anneals, on the learned potentials PET-MAD-XS and PET-MAD-S (1.6), which have no spin, tried 7,687 structures, with the added atoms on the surface, in its bonds and beneath it. From the lowest, 400 more were tried on another learned potential. The lowest structures on like materials and at a neighbouring coverage (after a further search) were also tried here, first on a learned potential. The surface's own atoms could move, but none was added or lost. A structure didn't count if a molecule had come off (but for a hydride that hydrogen bonds hold), if two like added atoms had bonded, if one lay among the held atoms, or if it stood over 6 Å above the starting top. DFT calculated 20 of them and relaxed 11, with PET-MAD-S choosing the optimiser's steps. The lowest in this cell needn't be the real surface's form, nor one that it can reach.", "known_errors": "This kind's check against measurements passed for structures, and missed for energies and levels. In r²SCAN+rVV10, 25 bond lengths of adatoms on metals, Si and Ge were off by a mean 1.3% (0.03 Å), and the commonest site was right in all 30 layers, though for I on Ni(100) the lowest structure was a rebuilt one, and not the measured overlayer. It overbound H, O, Cl and I on metals by a mean 12% of the bond to the free atom (0.41 eV in 14 cases, against a mark of 8%), and by 28% in the four with a halogen. On those 14, rev-vdW-DF2 erred by 12% and RPBE by 5%. They take the lowest calculated coverage, which can be below the measured one. In r²SCAN+rVV10, eight changes of a work function, ionisation energy or electron affinity were off by a mean 38% (0.51 eV, against a mark of 25%), and 11 of 12 measured signs were right. The largest error was 87% (2.6 eV), for O on diamond, where the search found a rebuilt layer that the real surface needn't have. No binding energy was checked on a semiconductor. Against nine measured enthalpies of reactions among main-group gases, the bare electronic energies were off by a mean 2% (0.16 eV) in r²SCAN+rVV10, 8% in RPBE, 5% in rev-vdW-DF2 and 2% in HSE06. Against four of tungsten's fluorides, which also lack spin–orbit coupling, r²SCAN+rVV10 overbound by a mean 7% (0.9 eV). Removal energies haven't been checked against measurements, and aren't etch rates. They can jump by several eV between coverages, with how well the hole heals. Of about 1,600 whose remaining atoms another calculation also reached, a fifth were over 10% lower with the rest in its lowest known form. RPBE's removal energies can be far below the others'. In one test each on Si, TiN and HfO₂, relaxing the slabs in RPBE at its own volume raised them by 1, 5 and 19% (up to 0.65 eV), which closed under a fifth of that difference. A second search, twice as hard and from another seed, ended over 0.05 eV a cell above or below the first in 3 of 78 plain overlayers, and in 33 of 76 rebuilt layers. Those 33 differed by a median 3% of the mean reaction energy (0.04 eV), and four by over 10%. On the same structures and one k-point, VASP differed from our DFT code by a mean 0.7% in both 173 reaction energies (0.01 eV) and 100 removal energies (0.03 eV). Lower structures can still have been missed. A rebuilt layer's shift of levels depends on the structure that its search ended in, which all the methods share. In 76 such layers a second search moved it by a mean 22% (0.24 eV) in r²SCAN+rVV10, and by up to 2 eV, with a change of sign. It moved 78 plain overlayers' shifts by a mean 4%, and seven of those by 0.05 to 0.5 eV.", "lowest_structure_in_r²SCAN+rVV10": "Back bonds broken in the cell: 6. Added atoms that lie beneath a neighbour: 0. Atoms other than H, N, O, S and halogens that lie over 1.2 Å from the starting places that they best match: 3 Si (up to 6.0 Å; 3 lifted by over 1.5 Å, and at most 3.6). New bonds among the surface's own atoms: 2 Si–Si.", "reaction_energies_eV (negative is downhill)": [{"reaction": "1/2 H₂(g) → H(surface)", "mean_from_the_starting_surface": {"r²SCAN+rVV10": 0.06, "RPBE": 0.09, "rev-vdW-DF2": 0.07, "HSE06": 0.04}, "methods_on_its_sign": "they agree", "mean_from_6_to_8_in_the_cell": {"r²SCAN+rVV10": 0.07, "RPBE": 0.01, "rev-vdW-DF2": 0.08, "HSE06": 0.02}}, {"reaction": "H(g) → H(surface)", "mean_from_the_starting_surface": {"r²SCAN+rVV10": -2.28, "RPBE": -2.2, "rev-vdW-DF2": -2.36, "HSE06": -2.22}, "methods_on_its_sign": "they agree"}], "taking_off_an_atom": {"about": "The energy to take one atom of the surface into the gas, alone or with ligands from within 5 Å. PET-MAD-S ranked up to 12 unlike atoms that have enough within that reach, mostly with only their own and the nearest others, and DFT relaxed what the easiest of those left behind. That had no further search, so each value is an upper bound on its reaction's energy in this cell. A lone atom was taken from a modified site. Bonds and moves are net changes, since a like atom can drop into the hole. Only these products were tried.", "from_this_surface": [{"leaves_as": "SiH₃(g)", "its_unpaired_electrons_in_r²SCAN+rVV10": 1, "energy_eV": {"r²SCAN+rVV10": 3.03, "RPBE": 2.61, "rev-vdW-DF2": 3.09, "HSE06": 2.92}, "methods_on_the_sign": "they agree", "bonds_cut": {"Si–Si": 1}, "its_ligands": "It had 3 of its 3 ligands already.", "atoms_tried": 10, "largest_move_of_the_rest_Å": 0.1}, {"leaves_as": "SiH₂(g)", "its_unpaired_electrons_in_r²SCAN+rVV10": 0, "energy_eV": {"r²SCAN+rVV10": 2.83, "RPBE": 2.33, "rev-vdW-DF2": 2.57, "HSE06": 2.61}, "methods_on_the_sign": "they agree", "bonds_cut": {"Si–Si": 1, "Si–H": 1}, "net_bonds_gained_by_the_rest": {"Si–H": 1}, "its_ligands": "It had 2 of its 2 ligands already.", "atoms_tried": 10, "largest_move_of_the_rest_Å": 1.68}, {"leaves_as": "SiH₄(g)", "its_unpaired_electrons_in_r²SCAN+rVV10": 0, "energy_eV": {"r²SCAN+rVV10": 2.13, "RPBE": 1.62, "rev-vdW-DF2": 1.91, "HSE06": 1.98}, "methods_on_the_sign": "they agree", "bonds_cut": {"Si–Si": 1, "Si–H": 1}, "its_ligands": "It had 3 of its 4 ligands, and took 1 from other atoms.", "atoms_tried": 10, "largest_move_of_the_rest_Å": 0.97, "with_the_rest_in_its_lowest_known_form": {"about": "Another calculation reached a lower structure of the remaining atoms, by taking SiH₂ off the surface with added H (6 in the cell). Getting there from this one may take several hops, which weren't calculated.", "energy_eV": {"r²SCAN+rVV10": -0.04, "RPBE": -0.22, "rev-vdW-DF2": -0.02, "HSE06": -0.15}}}], "from_the_starting_surface": [{"leaves_as": "SiH(g)", "its_unpaired_electrons_in_r²SCAN+rVV10": 1, "energy_eV": {"r²SCAN+rVV10": 6.34, "RPBE": 5.36, "rev-vdW-DF2": 5.85, "HSE06": 6.21}, "methods_on_the_sign": "they agree", "bonds_cut": {"Si–Si": 3}, "net_bonds_gained_by_the_rest": {"Si–Si": 2}, "its_ligands": "It had 1 of its 1 ligand already.", "atoms_tried": 2, "largest_move_of_the_rest_Å": 1.29, "doubts": ["Some of these results are doubtful; see the notes after them."], "notes_on_the_results": {"doubts": ["It has little or no gap in r²SCAN+rVV10, and the mesh was chosen for a slab with one."]}}]}, "the_modified_layer": {"about": "All in r²SCAN+rVV10, as means over each group. For the surface's own atoms, two numbers are the values before and after the modification. Bonds are judged by distance. A back bond joins two of the starting surface's atoms, other than H and terminal groups, and counts as broken once it's 25% longer or another atom has gone into it. ICOHP (more negative for a stronger covalent bond, and not a bond energy) and the bond order ICOBI come from our DFT code's own, still provisional projection, and compare only between bonds of the same elements. Bader's charges are left out where their basins are in doubt. Löwdin's depend on the projection, and show only trends.", "added_atoms": [{"atoms": "8 H, bonded to 1 Si", "height_over_those_Å": 0.69, "Bader_charge_e": -0.67, "Löwdin_charge_e": -0.06, "H–Si": {"length_Å": 1.488, "ICOHP_eV": -6.05, "ICOBI": 0.95}}], "lowest_and_highest_added_atom_over_the_starting_top_Å": [-1.94, 3.76], "mean_distance_to_the_nearest_like_added_atom_Å": {"H": 2.34}, "the_surface's_atoms": [{"atoms": "5 Si, bonded to 1 H of the added atoms", "rise_Å": 0.03, "Bader_charge_e": [0.26, 0.95], "change_of_Löwdin_charge_e": 0.12, "back_bonds_an_atom": {"before": 3.6, "kept": 2.6, "broken": 1.0}, "kept_back_bonds": {"to": "Si", "length_Å": [2.351, 2.347], "ICOHP_eV": [-5.54, -5.55], "ICOBI": [0.933, 0.945]}}, {"atoms": "1 lifted Si, bonded to 3 H of the added atoms", "rise_Å": 3.61, "Bader_charge_e": [0.67, 2.07], "change_of_Löwdin_charge_e": 0.26, "back_bonds_an_atom": {"before": 3.0, "kept": 1.0, "broken": 2.0}, "kept_back_bonds": {"to": "Si", "length_Å": [2.344, 2.344], "ICOHP_eV": [-5.58, -5.54], "ICOBI": [0.953, 0.996]}}], "broken_back_bonds_in_the_cell": 6}, "levels_eV": {"about": "The edges are the highest filled and lowest empty levels on the mesh, from the vacuum over the top face. The whole slab's are often states of its untreated back, so the upper half's take only levels with a third or more of their weight above about the starting slab's middle, and can jump by 1 eV or more as a level crosses that share. They are a thin slab's, which may be surface states, and aren't the bulk's ionisation energy or electron affinity.", "edges": {"r²SCAN+rVV10": {"before": {"whole_slab": [-4.82, -3.59], "upper_half": [-4.82, -3.59]}, "after": {"whole_slab": [-4.89, -3.58], "upper_half": [-4.89, -3.58]}}, "HSE06": {"before": {"whole_slab": [-5.05, -3.4], "upper_half": [-5.05, -3.4]}, "after": {"whole_slab": [-5.14, -3.41], "upper_half": [-5.14, -3.41]}}}, "rise_of_the_vacuum_level_over_the_held_atoms'_potential": {"r²SCAN+rVV10": 0.03, "RPBE": 0.05, "rev-vdW-DF2": 0.03, "HSE06": 0.05}}, "other_structures": {"others_that_r²SCAN+rVV10_relaxed_to_within_0.01_to_0.2_eV_a_cell": 2}, "structure": {"about": "Relaxed in r²SCAN+rVV10, in Cartesian Å, and without its 48 deepest atoms.", "cell": [[11.531, 0.0, 0.0], [0.0, 10.872, 0.0], [0.0, 0.0, 30.0]], "added": ["H 6.74 2.96 15.85", "H 7.64 4.69 14.44", "H 8.44 2.43 14.22", "H 1.20 10.47 11.40", "H 6.55 10.39 11.38", "H 3.83 0.50 10.18", "H 2.00 8.95 10.15", "H 5.67 8.95 10.15"], "others": ["Si 7.24 3.26 14.49", "H 3.98 6.15 13.97", "H 4.26 3.34 13.55", "Si 5.53 2.87 12.93", "H 2.63 7.72 12.73", "Si 3.87 6.90 12.70", "H 5.38 1.42 12.66", "H 5.04 7.83 12.60", "H 9.63 8.66 12.12", "H 9.61 3.25 12.10", "H 7.68 6.32 12.09", "H 1.92 3.23 12.09", "H 0.00 6.32 12.09", "H 11.06 1.18 12.06", "H 8.16 1.15 12.05", "Si 11.42 0.19 11.01", "Si 7.84 0.15 10.99", "Si 5.76 4.08 10.91", "Si 9.64 9.53 10.91", "Si 7.68 5.44 10.89", "Si 0.00 5.44 10.88", "Si 1.93 4.10 10.88", "Si 9.61 4.11 10.88", "Si 3.85 5.45 10.86", "Si 5.77 2.72 9.00", "Si 9.61 8.17 8.98", "Si 7.69 1.36 8.98", "Si 0.00 1.37 8.98", "Si 7.69 6.80 8.98", "Si 1.92 2.73 8.97", "Si 9.61 2.73 8.97", "Si 11.53 6.80 8.97", "Si 3.84 1.37 8.96", "Si 3.84 6.75 8.92", "Si 1.94 8.12 8.92", "Si 5.74 8.11 8.92"]}, "run_times": ["r²SCAN+rVV10 relaxation of the starting surface in our DFT code, with other functionals' single points (84 atoms): 344 s on 16 vCPUs (AMD EPYC).", "r²SCAN+rVV10 relaxations of a gas in our DFT code, with other functionals' single points, 6 runs (1 to 5 atoms): 29 to 682 s each on 8 vCPUs (AMD EPYC).", "relaxations with the treatment undone, on the learned potential PET-MAD-S (1.6): 33 s on 16 vCPUs (AMD EPYC 9755).", "r²SCAN+rVV10 relaxations of the surfaces that products leave behind, in our DFT code, with other functionals' single points, 3 runs (82 to 88 atoms): 886 to 3,584 s each on 16 vCPUs (AMD EPYC, Intel Xeon).", "HSE06 single points in our DFT code, from r²SCAN+rVV10's states, 2 runs (84 to 92 atoms): 1,144 to 1,938 s each on 32 vCPUs (Intel Xeon).", "a look for atoms to remove, on the learned potential PET-MAD-S (1.6): 26 s on 16 vCPUs (Intel Xeon).", "basin hopping on the learned potentials PET-MAD-XS and PET-MAD-S (1.6), 4 runs (92 atoms): 1,183 to 2,005 s each on 16 vCPUs (AMD EPYC).", "random changes to structures, with no calculation, 2 runs: 5 s each on 4 vCPUs (AMD EPYC).", "relaxations with a learned potential, and not DFT, 5 runs (92 atoms): 1 to 18 s each on one shared H100.", "r²SCAN+rVV10 relaxations of a coverage's candidates in our DFT code, with other functionals' single points (92 atoms): 2,057 s on 16 vCPUs (AMD EPYC).", "HSE06 single points in our DFT code, from r²SCAN+rVV10's states (88 atoms): 62 s on one H100."]}